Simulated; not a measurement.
{"formula": "DyAsO4", "space_group": "I4_1/amd", "property": "Seebeck coefficient against doping and temperature", "of": {"carriers": "electrons"}, "method": {"name": "Boltzmann equation at a constant relaxation time, on HSE06's bands without spin–orbit coupling, as our own script fitted them to its levels and r²SCAN's", "program": "Our DFT code and BoltzTraP2 26.3.1", "known_error": "In our only tests with gaps over 1 eV in r²SCAN, on three oxides and TiCoSb, whose gaps reach 2.2 eV, it fell short of all 14 measured coefficients, typically by a third. Those tests were with spin–orbit coupling."}, "notes": ["BoltzTraP2 interpolated the bands from 128 k-points that symmetry leaves distinct, and misses further points near the edges by about 1 meV.", "Each mass is that of one parabolic band with as many electrons and the same conductivity or Seebeck coefficient.", "The values without an axis are for grains of all orientations side by side.", "While one sign of carrier conducts, the coefficient depends on how the relaxation time changes with energy, and not on its length. The second set of values has scattering in proportion to the density of states, which in doped crystals missed measurements by more, nearly always falling short, and sometimes had the wrong sign.", "The highest power factor is sought among the dopings of 10¹⁷ to 10²¹ per cm³ that give the coefficient the carriers' own sign, and leave the Fermi level within 0.5 eV of the gap.", "Doping only moves the Fermi level in the static crystal's bands, which is crude at 10²¹ per cm³. Phonon drag and polarons are left out, and whether the crystal can be so doped or so heated isn't calculated.", "The remaining notes are on the crystal's structure and ground state.", "Dy is calculated as trivalent, with its 4f electrons held in the core, so their moment and levels are left out. Its PAW file is pslibrary's, regenerated with an added f projector that was set by agreement with VASP.", "The gap in r²SCAN is usually too narrow, but the 4f levels that are left out, above all Pr's and Tb's, can really lie inside a wide gap, and make the real one narrower still."], "caution": "Some of these results are doubtful; see the notes after them.", "values": {"net_doping_per_cm3": [1e+18, 1e+19, 1e+20, 1e+21], "seebeck_coefficient_microvolt_per_K": {"300 K": [-389, -200, -62, null], "600 K": [-480, -285, -115, null], "900 K": [-534, -337, -156, null]}, "seebeck_coefficient_with_scattering_by_density_of_states_microvolt_per_K": {"300 K": [-338, -156, -38, null], "600 K": [-429, -236, -77, null], "900 K": [-481, -285, -110, null]}, "seebeck_coefficient_by_axis_microvolt_per_K": {"a": {"300 K": [-389, -199, -62, null], "600 K": [-479, -284, -115, null], "900 K": [-533, -337, -156, null]}, "c": {"300 K": [-389, -200, -62, null], "600 K": [-480, -285, -115, null], "900 K": [-534, -338, -157, null]}}, "conductivity_over_relaxation_time_1e18_per_ohm_m_s": {"300 K": [0.062, 0.62, 5.8, null], "600 K": [0.06, 0.6, 5.7, null], "900 K": [0.058, 0.57, 5.5, null]}, "conductivity_over_relaxation_time_by_axis_1e18_per_ohm_m_s": {"a": {"300 K": [0.06, 0.6, 5.6, null], "600 K": [0.058, 0.57, 5.5, null], "900 K": [0.055, 0.55, 5.3, null]}, "c": {"300 K": [0.066, 0.66, 6.2, null], "600 K": [0.064, 0.64, 6.1, null], "900 K": [0.062, 0.62, 5.9, null]}}, "fermi_level_above_the_conduction_band_bottom_eV": {"300 K": [-0.05, 0.02, 0.17, null], "600 K": [-0.16, -0.03, 0.15, null], "900 K": [-0.29, -0.1, 0.13, null]}, "conductivity_mass_in_electron_masses": {"300 K": [0.45, 0.46, 0.49, null], "600 K": [0.47, 0.47, 0.5, null], "900 K": [0.49, 0.49, 0.51, null]}, "seebeck_mass_in_electron_masses": {"300 K": [0.44, 0.44, 0.46, null], "600 K": [0.45, 0.45, 0.46, null], "900 K": [0.46, 0.46, 0.46, null]}, "highest_power_factor_over_relaxation_time_1e10_W_per_m_K2_s": {"300 K": 2.7, "600 K": 7.6, "900 K": 14}, "doping_at_that_power_factor_per_cm3": {"300 K": 3e+19, "600 K": 7e+19, "900 K": 1e+20}, "seebeck_coefficient_at_that_power_factor_microvolt_per_K": {"300 K": -129, "600 K": -134, "900 K": -136}, "gap_of_these_bands_eV": 6.08}, "structure": {"origin_choice": 2, "cell": {"a": 7.058, "c": 6.285}, "sites": [["Dy", "4a", 0, 0.75, 0.125], ["As", "4b", 0, 0.25, 0.375], ["O", "16h", 0, 0.0684, 0.2005]], "relaxed_in": "r²SCAN", "starting_structure": "a measured one from the Crystallography Open Database"}, "ground_state": {"method": "r²SCAN", "program": "our DFT code", "energy_above_hull_meV_per_atom": 0, "magnetic_order_without_4f_moments": "none"}, "notes_on_the_results": {"notes": ["The bands are r²SCAN's, corrected by a fit to HSE06's own levels at 57 k-points. Near the edges the fit misses a point that is left out of it by about 4 meV, on average.", "The bands have a gap of 6.08 eV, against a gap of 4.83 eV in r²SCAN. The 4f electrons of Dy are held in the core. That leaves out their moments, which would scatter the carriers, and their levels, which may lie in the gap and trap them.", "Within 0.3 eV of their bottom, the conduction bands have minima at Γ (one valley).", "These bands leave out spin–orbit coupling, which our DFT code can't give with the PAW files that we made to hold 4f in the core. It would change the coefficient wherever it splits or moves a band's edge. In VASP's r²SCAN, the bands have a gap of 4.76 eV with it, and a gap of 4.76 eV without.", "A null Seebeck coefficient at one doping is where the Fermi level would lie over 0.5 eV beyond the gap, which wasn't calculated."]}, "run_times": {"this_property": ["Our DFT code, r²SCAN single point with band energies, 5 runs (12 atoms, 4×4×4 k-mesh): from 5 s (bands at 8 k-points) to 11 s (bands at 96 k-points) on 4 vCPUs (AMD EPYC), summing to 41 s.", "Gaussian-process model of a hybrid's correction to the bands, 3 runs: 1 to 2 s each on 4 vCPUs (Intel Xeon), summing to 4 s.", "Our DFT code, HSE06 single point with band energies, 2 runs (12 atoms, 32 k-points, light settings): 1.8 min (bands at 20 k-points) and 4.2 min (bands at 28 k-points) on 16 vCPUs (AMD EPYC).", "BoltzTraP2, band interpolation and Boltzmann transport (12 atoms, 12 bands, 128 irreducible k-points): 6 s on 4 vCPUs (Intel Xeon).", "BoltzTraP2, band interpolation and search for valleys (12 atoms, 12 bands, 128 irreducible k-points): 2 s on 4 vCPUs (Intel Xeon).", "Together these used 99 vCPU-minutes."]}}